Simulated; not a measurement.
{"formula": "ZrAuIn", "space_group": "F-43m", "property": "point defect", "of": {"defect": "Au vacancy"}, "method": {"name": "DD-RSH-CAM supercell at one k-point, with the atoms held where r²SCAN left them after a search in PBEsol, and corrected for its size", "program": "VASP 6.6.1, with our DFT code for the band gap and the permittivities, and pydefect 0.10.1 for the correction"}, "notes": ["Charges from +3 to −1 were calculated, in a supercell of 48 atoms whose images lie 11.2 Å apart. There, at one mean-value k-point, away from Γ, VASP relaxed twelve defect structures with PBEsol, and then, with r²SCAN, the best at each charge that the defect held. A relaxation stops, often at its first step in the second functional, once it is predicted to gain under 4 meV more in the first or 8 meV in the second, and that gain is counted. One that runs out of steps may have up to 50 meV left. The size correction (after Kumagai and Oba) uses a static permittivity of 24.", "The remaining notes are on the crystal's structure and ground state.", "In an intermetallic compound, boride, carbide or silicide of a transition metal, the gap in r²SCAN can be too wide as well as too narrow.", "With spin–orbit coupling a gap in r²SCAN is usually too narrow, so it needn't be nearer the real one than the gap without."], "caution": "Some of these results are doubtful; see the notes after them.", "values": {"host_band_gap_eV": 0.49, "stable_charges": [0, -1], "transition_levels": [{"charges": "0/-1", "above_valence_band_eV": null, "below_conduction_band_eV": null}]}, "structure": {"cell": {"a": 6.467}, "sites": [["Zr", "4a", 0, 0, 0], ["Au", "4c", 0.25, 0.25, 0.25], ["In", "4b", 0.5, 0.5, 0.5]], "relaxed_in": "r²SCAN", "starting_structure": "a calculated one from the Materials Project"}, "ground_state": {"method": "r²SCAN", "program": "our DFT code", "energy_above_hull_meV_per_atom": 0, "magnetic_order": "none"}, "notes_on_the_results": {"notes": ["VASP then ran DD-RSH-CAM on three of the defect's structures and on the perfect cell, with the atoms held. Those are the states that were stable in r²SCAN or might become so, and the hybrid hasn't tested any other charge. The valence-band top is the perfect cell's highest level, moved by r²SCAN's step from its k-point to the true top, and the gap of 0.5 eV is DD-RSH-CAM's by our DFT code. These values leave out spin–orbit coupling, which narrows the ground state's gap by 0.12 eV. DD-RSH-CAM's share of exact exchange falls from 100% at short range to 5% at long range, which is the inverse of the crystal's electronic permittivity, and is half way between at 0.4 Å. Where a band edge is made of d levels whose shell isn't full, DD-RSH-CAM's gap can be far too wide: by 1 to 3 eV in the monoxides from MnO to NiO (Liu et al., 2020, J. Phys.: Condens. Matter 32, 015502). In our tests it is 0.7 eV too wide in TiO₂, whose shell is empty, and in LiCoO₂, whose cobalt has no moment, it is 6.5 eV where HSE06 gives 4.2.", "A carrier that is widely spread in r²SCAN isn't shown to be localised in the hybrid. In so small a cell its exchange with itself and the size correction then make its level too deep, so that isn't settled. In our tests such acceptors came out 0.15 to 0.35 eV deeper than measured.", "As the Fermi level rises through the gap, the defect's charge goes from 0 to −1. (0/−1) isn't settled, and came out 0.15 eV above the valence-band top and 0.34 eV below the conduction-band bottom. No positive state was found to be stable in the gap.", "Counting from the valence-band top, the study from r²SCAN's energies, in HSE06's gap of 0.7 eV, has (0/−1) shallow, about 0.053 eV from the valence-band top by a hydrogen-like model.", "At a charge of 0, with one unpaired electron, its 4 nearest Zr (at first 2.80 Å away) move about 0.15 Å inwards, and its 4 nearest In (at first 2.80 Å away) move about 0.1 Å inwards. At a charge of −1, its 4 nearest Zr (at first 2.80 Å away) move about 0.15 Å inwards, and its 4 nearest In (at first 2.80 Å away) move about 0.1 Å inwards.", "In DD-RSH-CAM some of the charge is in a band at a charge of +2, so that state is left out."], "on_the_method": {"known_error": "This sort of defect wasn't checked systematically, but donors' levels deeper than 0.1 eV were 0.4 eV from measured ones on average, and anion vacancies' 0.2 eV."}}, "run_times": {"this_property": ["Our DFT code, r²SCAN DFPT permittivity and Born charges with their ground state (3 atoms, 8×8×8 k-mesh, further k-points of its own for the field's response): 17 s on 4 vCPUs (AMD EPYC).", "Our DFT code, RPA@r²SCAN dielectric matrix at one q-point with its ground state (3 atoms, 2×2×2 k-mesh, 607 empty bands, 150 eV screening cutoff): 9 s on 4 vCPUs (Intel Xeon).", "Our DFT code, DD-RSH-CAM single point (3 atoms, 6×6×6 k-mesh): 16 s on 16 vCPUs (Intel Xeon).", "Our DFT code, DD-RSH-CAM's screened stand-in single point with band energies (3 atoms, 6×6×6 k-mesh, bands at 1 k-point): 23 s on 16 vCPUs (Intel Xeon).", "Our DFT code, r²SCAN single point (3 atoms, 5×5×5 k-mesh): 4 s on 4 vCPUs (AMD EPYC).", "Our DFT code, HSE06 single point with band energies (3 atoms, 6×6×6 k-mesh, bands at 1 k-point): 14 s on 16 vCPUs (AMD EPYC).", "Our DFT code, r²SCAN single point with band energies (3 atoms, 7×7×7 k-mesh, bands at 4 k-points): 5 s on 4 vCPUs (AMD EPYC).", "Our DFT code, r²SCAN DFPT Γ-point phonons, permittivity and Born charges with their ground state (3 atoms, 8×8×8 k-mesh, further k-points of its own for the field's response): 15 s on 4 vCPUs (Intel Xeon 6975P-C).", "pydefect, finite-size charge corrections, 17 runs: 1 to 3 s each on 4 vCPUs, summing to 34 s.", "Its runs, timed or not, include those on the perfect crystal, and the semilocal search for the defect's structures."]}}